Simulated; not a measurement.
{"formula": "Na2BeSiO4", "space_group": "P2_1/c", "property": "point defect", "of": {"defect": "F on O's site", "site": ["O", "4e", 0.0605, 0.2354, 0.3756]}, "method": {"name": "r²SCAN supercell at one k-point, searched from several starting structures in PBEsol, corrected for its size, and set against HSE06's band edges", "program": "VASP 6.6.1, with our DFT code for the band edges and the permittivity, and pydefect 0.10.1 for the correction"}, "notes": ["The remaining notes are on the crystal's structure and ground state.", "The gap in r²SCAN is typically 20 to 30% too narrow, by our tests."], "caution": "Some of these results are doubtful; see the notes after them.", "structure": {"cell": {"a": 7.023, "b": 4.938, "c": 9.896, "beta": 90.03}, "sites": [["Na", "4e", 0.0015, 0.2097, 0.1102], ["Na", "4e", 0.2642, 0.6837, 0.1397], ["Be", "4e", 0.499, 0.6582, 0.412], ["Si", "4e", 0.278, 0.156, 0.3419], ["O", "4e", 0.0605, 0.2354, 0.3756], ["O", "4e", 0.3143, 0.6635, 0.8787], ["O", "4e", 0.3174, 0.207, 0.1807], ["O", "4e", 0.4385, 0.168, 0.9254]], "relaxed_in": "r²SCAN", "starting_structure": "a calculated one from the Materials Project"}, "values": {"host_band_gap_eV": 6.53, "stable_charges": null, "transition_levels": [{"charges": "+1/0", "above_valence_band_eV": null, "below_conduction_band_eV": null}, {"charges": "0/-1", "above_valence_band_eV": null, "below_conduction_band_eV": null}], "formation_energy_with_fermi_level_at_valence_band_top_eV": {"+1": -3.02, "0": null, "-1": 8.07}, "formation_energy_with_fermi_level_in_mid_gap_eV": 0.24, "growth_for_these_energies": {"favours_the_defect": "most", "chemical_potentials_from_elements_at_0_K_eV": {"F": -5.2, "O": -4.69}, "in_equilibrium_with": ["elemental Si", "solid BeO from the Materials Project", "solid NaF from the Materials Project", "solid Na₂BeSi₂O₆ from the Materials Project"]}, "unpaired_electrons": {"+1": 0, "0": 1, "-1": 0}}, "ground_state": {"method": "r²SCAN", "program": "our DFT code", "energy_above_hull_meV_per_atom": 0, "magnetic_order": "none"}, "notes_on_the_results": {"notes": ["Charges from +1 to −1 were calculated, in a supercell of 128 atoms whose images lie 12.1 Å apart. There, at one mean-value k-point, away from Γ, VASP relaxed 13 defect structures with PBEsol, and then, with r²SCAN, the best at each charge that the defect held. A relaxation stops, often at its first step in the second functional, once it is predicted to gain under 4 meV more in the first or 8 meV in the second, and that gain is counted. One that runs out of steps may have up to 50 meV left. The size correction (after Kumagai and Oba) uses a static permittivity of 4.8 to 7.7 by axis. Of three sites it is on the one that is lowest at a charge of +1, by 0.49 and 0.68 eV in PBEsol. Its other charges were started only there, and on another site its levels may differ. Of the four sites that O has, only three were calculated.", "Aligned by the mean electrostatic potential, HSE06's valence-band top lies 0.83 eV below r²SCAN's, and its conduction-band bottom 0.20 eV above r²SCAN's, whose gap is 5.49 eV with the supercell's settings. Unless it is said below, a deep level stays put while those edges move, so its depth changes by that edge's shift.", "The charges' crossing (+1/−1) lies 5.55 eV above the valence-band top.", "At a charge of +1, it has 1 Si at 1.69 Å and 2 Na at 2.51 to 2.55 Å, where O had 1 Si at 1.61 Å and 3 Na at 2.30 to 2.39 Å (of which 1 Na is now 2.59 Å away). At a charge of −1, it has 3 Na at 2.07 to 2.13 Å and 1 Si at 2.44 Å, where O had 1 Si at 1.61 Å and 3 Na at 2.30 to 2.39 Å (of which 1 Na is now 3.19 Å away and 1 Si is now 2.69 Å away), and lies 1.5 Å off the site. At a charge of 0 the defect has the localised electron. 38% of its orbital is on one Si, with 17% on one F and 33% in all on three O nearby. The Si's 3 bonds to O, of 1.60 Å, lengthen by 0.05 Å, and its bond to F, of 1.69 Å, lengthens by 0.64 Å. The Si moves 0.23 Å relative to those neighbours.", "The following capture's numbers are only for information, and aren't settled, since the energy of one of its two charges isn't. At a charge of 0 the defect can capture a hole from the valence-band top, which frees 4.73 eV. The atoms then move, by 5.3 amu^½ Å in mass-weighted distance, and give 3.34 eV to phonons, so the emission peaks at 1.39 eV. Of that relaxation, 0.42 eV is the correction for the cell's size, mostly for the ions' polarisation beyond it. The motion and its forces are only those within the cell. By the forces that set off that motion, the phonons' mean energy is 55 meV, and so the Huang–Rhys factor is 61. That makes the band 1.01 eV wide at half its height in the cold, and 1.14 eV at 300 K. The two states' parabolas cross 0.14 eV up, which is the classical barrier to capture without light. Any error in HSE06's gap passes into these energies.", "At a charge of 0 the electron is loosely trapped. In our tests such ones came out up to 1.1 eV deeper than in HSE06, so that charge's energy and levels aren't settled.", "These numbers aren't settled, and are only for information. The charges that came out stable are +1, 0 and −1. With the Fermi level at the valence-band top, the formation energy came out at 1.70 eV at a charge of 0. A localised carrier's energy is from an orbital of the distorted cell without it, and moves with its band edge from r²SCAN to HSE06. Counted from the valence-band top, the runs put the level (+1/0) at 4.73 eV and the level (0/−1) at 6.36 eV.", "F₂ and O₂ are taken as no richer than at 1000 K and 1 bar, and all else is at 0 K. With the Fermi level less than 3.02 eV above the valence-band top its energy is below zero, so it would form until it had pushed the Fermi level back.", "Only the nearest neighbours are listed, so longer bonds may be left out. HSE06 often makes so wide a gap too narrow, by a few tenths of an eV or, in the widest, by over 2 eV, so levels may lie further from one edge or both than is given, and one just inside the true gap may be missed. The edges' error also passes into the formation energies of charged states, and of those with a shallow or localised carrier."], "on_the_method": {"known_error": "Twenty donors' levels were 0.15 eV from measured ones on average, but the seven deeper than 0.1 eV were 0.4 off and the worst 1.4; formation energies were 0.5 eV off for Schottky and Frenkel pairs, nearly all in halides, and a like calculation of neutral oxygen vacancies was 0.8 eV off."}}, "run_times": {"this_property": ["Our DFT code, r²SCAN single point (32 atoms, 32 k-points): 15 s on 4 vCPUs (Intel Xeon 6975P-C).", "Our DFT code, HSE06 single point with band energies (32 atoms, 18 k-points, bands at 1 k-point): 2.2 min on 16 vCPUs (Intel Xeon).", "Our DFT code, r²SCAN single point with band energies (32 atoms, 72 k-points, bands at 4 k-points): 41 s on 4 vCPUs (Intel Xeon Platinum 8488C).", "Our DFT code, r²SCAN DFPT Γ-point phonons, permittivity and Born charges with their ground state (32 atoms, 32 k-points, further k-points of its own for the field's response): 40 s on 16 vCPUs (AMD EPYC).", "pydefect, finite-size charge corrections, 20 runs: 2 to 3 s each on 4 vCPUs, summing to 42 s.", "Its runs, timed or not, include those on the perfect crystal, and any on an element, but not those behind its hull of competing phases."]}}